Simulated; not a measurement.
{"formula": "Nb4AlC3", "space_group": "P6_3/mmc", "property": "the elastic constants, and the bulk, shear and Young's moduli, in a hybrid", "method": {"name": "small strains in a hybrid, starting from the crystal as relaxed in r²SCANh", "program": "dft", "run_in": "r²SCANh", "as_run": ["The DFT code strained the relaxed crystal in r²SCANh. Its stresses are corrected for a coarse k-mesh by runs of r²SCAN. r²SCAN has next to no gap there, so that correction is rough. With unscreened exchange a metal's shear constants may be further off."], "in_general": "The crystal is strained slightly along each independent direction, in the hybrid that relaxed it and its own magnetic order. Each cell's atoms are relaxed on a coarse k-mesh, and r²SCAN's change of stress on a fine one corrects for that, except in a magnetic or correlated insulator, or where a strain nearly closes r²SCAN's gap. The moduli are Hill's means at 0 K. The DFT code relaxes the crystal and each strained cell's atoms, and gives the stresses. Our own scripts combine them and fit the constants.", "caveats": ["Those differ slightly, which adds to the error of any difference between the runs, and can by itself fail a check."]}, "caution": "Some of these results are doubtful; see the notes after them.", "values": {"bulk_modulus_in_GPa": 233, "shear_modulus_in_GPa": 159, "Young's_modulus_in_GPa": 388}, "structure": {"cell": {"a": 3.137, "c": 24.181}, "sites": [["Nb", "4e", 0, 0, 0.1569], ["Nb", "4f", "1/3", "2/3", 0.0553], ["Al", "2c", "1/3", "2/3", 0.25], ["C", "2a", 0, 0, 0], ["C", "4f", "1/3", "2/3", 0.6083]], "relaxed_in": "r²SCANh", "starting_structure": "a calculated one from the Materials Project"}, "notes_on_the_results": {"notes": ["The DFT code strained the relaxed crystal in r²SCANh. Its stresses are corrected for a coarse k-mesh by runs of r²SCAN. r²SCAN has next to no gap there, so that correction is rough. With unscreened exchange a metal's shear constants may be further off.", "Elastic constants in GPa (atoms relaxed under strains of about 2%, x along a and y in the plane of a and b): C₁₁ = 456, C₁₂ = 132, C₁₃ = 141, C₃₃ = 366, C₄₄ = 175.", "A polycrystal, by Hill's mean: bulk modulus 233 GPa, shear modulus 159 GPa, Young's modulus 388 GPa, Poisson's ratio 0.22.", "A strain moves atoms by up to 0.06 Å, so a constant may depend on the strain's size.", "With 162 k-points on the coarse mesh in place of 64, the bulk and shear moduli are 233 and 157 GPa, and single strains' stiffnesses move by up to 3%.", "Held at the hybrid's lattice and not its own, and with its atoms relaxed, r²SCAN gives a bulk modulus of 234 GPa and a shear modulus of 157 GPa."], "on_the_method": {"caveats": ["With 162 k-points on the coarse mesh in place of 64, the bulk and shear moduli are 233 and 157 GPa, and single strains' stiffnesses move by up to 3%."]}}, "run_times": {"this_calculation": ["r²SCAN relaxation in a fixed cell for the elastic constants, 5 runs (16 atoms, 972 k-points): from 18 s to 79 s (both of those: 5 steps) on 16 vCPUs (AMD EPYC), summing to 3.7 min.", "r²SCANh relaxation in a fixed cell for the elastic constants, 4 runs (16 atoms, 64 k-points): from 1.8 min (6 steps) to 5.2 min (4 steps) on 16 vCPUs, summing to 14 min.", "r²SCAN single point for the elastic constants, 8 runs (16 atoms): from 6 s (64 k-points) to 14 s (162 k-points) on 4 vCPUs (AMD EPYC), summing to 72 s.", "r²SCAN single point for the elastic constants, 4 runs (16 atoms, 972 k-points): 4 to 15 s each on 16 vCPUs (AMD EPYC), summing to 36 s.", "r²SCANh single point for the elastic constants, 4 runs (16 atoms, 162 k-points): 49 s to 4.1 min each on 16 vCPUs, summing to 10 min.", "Together these used 7.7 vCPU-hours."]}}